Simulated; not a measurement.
{"material": "amorphous SiO₂/largely crystalline HfO₂ with an oxide layer of 50% Mg and 50% Sc", "family": "dipole layers between amorphous silica and largely crystalline hafnia", "design": {"dopant": "Sc", "codopant": "Mg", "share": 50}, "added_cations_1e14_per_cm2": {"Mg": 3.63, "Sc": 3.63}, "method": "Learned potentials made this structure. NEP89 quenched the two films, and PET-MAD relaxed them, and then, with every mass set to 25 u, melted the middle of the stack at 5000 K, held it at 3200 K for 4.5 ps, cooled it to 1400 K in 9 ps and then to 100 K, and relaxed it. r²SCAN at 500 eV (PAW, Γ point, dipole correction) then relaxed it for up to 12 steps, towards 0.12 eV/Å. Atoms tagged 0 stayed where the potentials put them, and those tagged 2 moved as one body. The undoped stacks' and crystalline oxides' values were calculated beforehand in the DFT code, with the same PAW files. A threshold shift is the vacuum step of a blank, which is the same stack with a layer of HfO₂, less this stack's.", "check_against_measurements": "This method missed its check: for six elements, differences between mean shifts were 0.32 V off, where 0.25 was allowed and predicting no change gives 0.44. That supports a large change's direction, and not its size. The other quantities are unchecked. Measured with Sc alone, in other stacks: −0.05 V for a whole film of its oxide, with fixed charge taken out (Adachi et al., ECS Transactions 11(4), 157, 2007).", "limits": "There is no silicon channel, gate metal or fixed charge, and the layer was put at the interface by hand. The potentials have no explicit long-range electrostatics. PET-MAD's energies favour large dipoles more than r²SCAN's do, so it probably exaggerates differences between layers. The slab's free faces can set its gap. The melt's height is fixed by an assumed volume for each oxide, which the added thickness mostly repeats.", "note": "This is one small glass. Its step scatters from glass to glass by 0.6 to 1.2 V, depending on the layer, so only the mean of many is a prediction. A state's shares are as the DFT code divides it among the atoms, and another division would give other shares.", "zero_of_the_shifts": "The blank only adds HfO₂ to HfO₂, which should shift nothing, yet its vacuum step lies 0.26 ± 0.05 V from that of the stack with no layer, for an unknown cause. So the zero of these shifts is unsure by about that much, and those from the blank were mostly more negative than the measured ones.", "threshold_shift_of_all_cells_V": {"mean": -0.277, "standard_error": 0.072, "cells": 128, "mean_from_the_stack_with_no_layer": -0.012}, "r2SCAN": {"vacuum_step_hafnia_less_silica_eV": -1.384, "slab_gap_eV": 4.076, "highest_filled_state_shares": {"O": 0.95, "Si": 0.0, "Hf": 0.05, "Sc": 0.0, "Mg": 0.0}, "lowest_empty_state_shares": {"O": 0.28, "Si": 0.01, "Hf": 0.08, "Sc": 0.62, "Mg": 0.01}, "threshold_shift_V": -0.238, "largest_force_left_eV_per_angstrom": 0.112, "dopants": {"Mg": {"effective_coordination_number": 4.44, "oxygen_bond_angstrom": 2.033, "share_of_its_oxygens_on_Si": 0.81, "share_of_its_oxygens_on_Hf": 0.25}, "Sc": {"effective_coordination_number": 4.78, "oxygen_bond_angstrom": 2.096, "share_of_its_oxygens_on_Si": 0.45, "share_of_its_oxygens_on_Hf": 0.7}}, "Si_O_Si_bridges": 39, "oxygens_on_one_Si": 18, "O_O_bonds": 0}, "structure_from_the_learned_potentials": {"cell_angstrom": [10.5, 10.5, 28.0], "elements": "O Si O Si O O O Si Si Si Si O O O O O O O Si O O O O O O O O Si Si O O O Si Si Si Si O O O O O Si O Si Si O O Si O O O Si Si Si O O Si O O O O O O O O O O Si Si O O Si O O O O Hf O Hf O Hf O O O O O O O Hf O O O O Hf O Hf Hf Hf Hf Hf O O O O O O O O Hf Hf O O O O O O O O Hf Hf O O Hf O Hf O O Hf O Hf O Hf O O Hf O Hf O Hf Hf O Hf O O Sc Sc O Mg Mg Sc O Mg O O O Sc O O O Mg O O", "tags": "111000110111011110001100110111010010110011110001111000000001000001000001122112111111121221121221221122221211112111222112122222222112112122121122111111111111111111", "positions_angstrom": [[9.64, 4.024, 13.928], [3.391, 2.456, 12.042], [7.608, 4.557, 12.34], [8.991, 2.382, 6.344], [5.299, 9.043, 7.243], [9.316, 6.219, 5.258], [10.494, 9.501, 14.812], [8.594, 0.735, 11.615], [4.609, 7.704, 7.826], [0.508, 4.917, 10.502], [6.973, 8.784, 12.509], [1.724, 10.441, 10.23], [9.418, 9.768, 7.605], [8.271, 0.172, 15.203], [6.944, 5.72, 9.738], [3.356, 1.161, 13.048], [4.094, 4.994, 9.867], [3.86, 3.095, 8.131], [1.38, 1.75, 6.702], [6.755, 5.609, 5.25], [10.133, 3.819, 11.411], [4.886, 7.614, 9.44], [10.026, 8.776, 5.256], [5.055, 3.831, 5.991], [6.502, 2.7, 9.796], [8.476, 1.026, 10.051], [8.08, 2.36, 7.697], [5.984, 6.919, 10.422], [8.902, 4.258, 15.419], [7.718, 3.17, 15.629], [10.437, 7.407, 7.455], [7.408, 10.324, 12.317], [5.292, 5.45, 5.924], [2.692, 6.386, 6.274], [2.682, 0.936, 9.414], [8.342, 5.941, 8.883], [5.467, 6.092, 11.736], [9.722, 5.585, 9.685], [0.071, 2.704, 6.616], [8.96, 0.892, 5.639], [1.642, 4.296, 9.516], [9.847, 0.432, 15.258], [1.305, 5.922, 11.553], [0.595, 9.593, 10.977], [9.948, 10.167, 6.107], [8.339, 5.241, 7.442], [8.464, 3.611, 5.424], [7.37, 1.664, 9.0], [5.544, 8.439, 13.206], [10.028, 0.022, 11.798], [4.622, 3.526, 12.346], [4.161, 2.634, 6.609], [5.199, 0.071, 7.758], [8.218, 5.172, 5.824], [0.951, 0.298, 6.104], [2.693, 2.35, 5.937], [10.4, 7.28, 5.824], [2.547, 5.174, 7.368], [3.906, 0.121, 8.736], [10.311, 8.693, 9.868], [8.208, 7.57, 8.724], [5.4, 6.366, 7.29], [3.919, 6.022, 5.24], [6.625, 0.3, 8.465], [1.715, 1.569, 8.266], [3.33, 1.942, 10.509], [4.995, 1.237, 6.632], [9.597, 8.398, 8.455], [3.162, 4.442, 8.695], [3.12, 7.67, 7.168], [1.366, 6.71, 5.423], [8.924, 3.655, 12.467], [5.567, 6.055, 14.905], [1.726, 9.618, 22.755], [1.727, 6.12, 22.76], [10.053, 4.044, 16.582], [3.853, 4.378, 18.643], [1.724, 2.618, 22.756], [6.331, 9.577, 17.301], [10.018, 6.136, 18.997], [3.845, 0.98, 14.933], [2.536, 3.192, 17.938], [10.386, 0.571, 16.884], [5.487, 6.183, 18.893], [5.19, 2.424, 14.889], [4.131, 4.371, 20.746], [4.996, 7.739, 16.783], [9.38, 4.376, 20.745], [2.877, 7.869, 22.331], [2.567, 8.864, 17.918], [0.067, 6.661, 14.349], [9.384, 7.868, 20.746], [2.532, 3.212, 15.13], [2.873, 0.869, 22.328], [6.652, 0.871, 20.943], [4.427, 7.874, 14.763], [0.291, 9.618, 21.226], [5.542, 6.12, 21.23], [3.925, 7.716, 18.686], [9.29, 8.044, 18.577], [9.377, 0.875, 20.743], [1.406, 4.371, 20.941], [9.417, 9.622, 22.694], [9.415, 2.623, 22.696], [5.034, 4.409, 16.838], [9.419, 6.12, 22.702], [8.147, 5.73, 15.304], [8.051, 9.854, 18.393], [1.526, 7.161, 13.242], [9.412, 4.244, 18.605], [6.656, 4.372, 20.94], [2.843, 6.074, 18.652], [0.111, 2.591, 19.009], [7.655, 7.76, 17.077], [4.127, 0.87, 20.746], [6.978, 6.12, 22.759], [4.168, 9.621, 22.704], [2.488, 8.393, 14.916], [6.514, 2.891, 17.524], [8.123, 0.871, 22.328], [3.297, 6.212, 13.64], [4.168, 6.118, 22.699], [8.127, 7.869, 22.33], [1.411, 7.87, 20.94], [2.873, 4.368, 22.33], [6.975, 2.622, 22.757], [6.658, 7.869, 20.942], [5.538, 2.621, 21.23], [6.977, 9.619, 22.756], [9.414, 0.835, 18.692], [6.271, 1.032, 16.898], [5.539, 9.619, 21.231], [8.152, 2.424, 18.552], [5.365, 9.346, 18.952], [0.288, 2.621, 21.227], [0.111, 1.722, 14.708], [8.125, 4.371, 22.329], [1.402, 0.87, 20.939], [1.433, 9.324, 16.451], [0.29, 6.121, 21.23], [5.346, 2.908, 19.084], [6.388, 6.111, 16.955], [4.133, 7.876, 20.749], [4.165, 2.62, 22.698], [4.228, 4.184, 14.78], [6.889, 6.108, 13.369], [1.312, 8.697, 12.084], [1.02, 3.115, 13.767], [6.978, 1.521, 14.906], [1.322, 2.432, 16.691], [4.961, 9.858, 15.347], [3.382, 5.19, 11.761], [10.37, 8.037, 16.922], [0.004, 9.586, 19.142], [2.169, 3.474, 12.313], [9.254, 7.772, 15.182], [7.606, 4.788, 17.858], [7.974, 7.875, 13.457], [6.938, 8.091, 11.042], [5.874, 4.144, 10.807], [8.479, 2.087, 12.538], [2.364, 0.666, 16.205]]}, "structure_after_r2SCAN": {"cell_angstrom": [10.5, 10.5, 28.0], "elements": "O Si O Si O O O Si Si Si Si O O O O O O O Si O O O O O O O O Si Si O O O Si Si Si Si O O O O O Si O Si Si O O Si O O O Si Si Si O O Si O O O O O O O O O O Si Si O O Si O O O O Hf O Hf O Hf O O O O O O O Hf O O O O Hf O Hf Hf Hf Hf Hf O O O O O O O O Hf Hf O O O O O O O O Hf Hf O O Hf O Hf O O Hf O Hf O Hf O O Hf O Hf O Hf Hf O Hf O O Sc Sc O Mg Mg Sc O Mg O O O Sc O O O Mg O O", "tags": "111000110111011110001100110111010010110011110001111000000001000001000001122112111111121221121221221122221211112111222112122222222112112122121122111111111111111111", "positions_angstrom": [[9.736, 3.932, 13.688], [3.447, 2.401, 11.986], [7.669, 4.426, 12.13], [8.991, 2.382, 6.344], [5.299, 9.043, 7.243], [9.316, 6.219, 5.258], [10.6, 9.362, 14.547], [8.545, 0.607, 11.552], [4.609, 7.704, 7.826], [0.493, 4.836, 10.42], [6.695, 8.802, 12.392], [1.66, 10.553, 10.27], [9.418, 9.768, 7.605], [8.357, -0.025, 14.819], [6.923, 5.71, 9.692], [3.438, 1.087, 12.95], [4.1, 4.978, 9.866], [3.86, 3.095, 8.131], [1.38, 1.75, 6.702], [6.755, 5.609, 5.25], [10.153, 3.619, 11.187], [4.823, 7.584, 9.437], [10.026, 8.776, 5.256], [5.055, 3.831, 5.991], [6.553, 2.653, 9.829], [8.522, 0.952, 9.997], [8.08, 2.36, 7.697], [5.951, 6.889, 10.381], [8.954, 4.12, 15.154], [7.839, 2.96, 15.301], [10.437, 7.407, 7.455], [7.242, 10.331, 12.222], [5.292, 5.45, 5.924], [2.692, 6.386, 6.274], [2.683, 0.943, 9.406], [8.342, 5.941, 8.883], [5.503, 6.058, 11.714], [9.707, 5.566, 9.675], [0.071, 2.704, 6.616], [8.96, 0.892, 5.639], [1.652, 4.246, 9.458], [9.919, 0.286, 14.941], [1.256, 5.833, 11.478], [0.61, 9.562, 10.953], [9.948, 10.167, 6.107], [8.339, 5.241, 7.442], [8.464, 3.611, 5.424], [7.4, 1.636, 8.992], [5.182, 8.608, 12.903], [9.932, -0.174, 11.808], [4.669, 3.474, 12.347], [4.161, 2.634, 6.609], [5.199, 0.071, 7.758], [8.218, 5.172, 5.824], [0.951, 0.298, 6.104], [2.693, 2.35, 5.937], [10.4, 7.28, 5.824], [2.547, 5.174, 7.368], [3.906, 0.121, 8.736], [10.369, 8.655, 9.832], [8.208, 7.57, 8.724], [5.4, 6.366, 7.29], [3.919, 6.022, 5.24], [6.625, 0.3, 8.465], [1.715, 1.569, 8.266], [3.41, 1.947, 10.447], [4.995, 1.237, 6.632], [9.597, 8.398, 8.455], [3.162, 4.442, 8.695], [3.12, 7.67, 7.168], [1.366, 6.71, 5.423], [8.975, 3.514, 12.275], [5.558, 5.942, 14.617], [1.742, 9.394, 22.399], [1.742, 5.896, 22.403], [10.122, 3.928, 16.29], [3.906, 4.168, 18.317], [1.74, 2.393, 22.4], [6.292, 9.356, 17.011], [10.033, 5.924, 18.672], [3.863, 0.896, 14.848], [2.618, 2.898, 17.754], [10.337, 0.384, 16.593], [5.514, 5.969, 18.6], [5.312, 2.265, 14.809], [4.147, 4.146, 20.39], [4.972, 7.537, 16.512], [9.396, 4.151, 20.389], [2.892, 7.644, 21.975], [2.545, 8.719, 17.782], [-0.223, 6.663, 13.924], [9.4, 7.643, 20.39], [2.651, 2.989, 14.991], [2.889, 0.644, 21.972], [6.667, 0.646, 20.586], [4.355, 7.737, 14.513], [0.306, 9.394, 20.87], [5.557, 5.895, 20.874], [3.91, 7.494, 18.358], [9.274, 7.831, 18.261], [9.393, 0.65, 20.387], [1.422, 4.146, 20.585], [9.433, 9.398, 22.338], [9.431, 2.398, 22.34], [5.057, 4.255, 16.515], [9.434, 5.895, 22.345], [8.117, 5.539, 15.035], [8.02, 9.594, 18.152], [1.44, 7.121, 13.138], [9.399, 4.042, 18.275], [6.671, 4.147, 20.584], [2.861, 5.844, 18.222], [0.119, 2.361, 18.618], [7.64, 7.602, 16.727], [4.143, 0.645, 20.39], [6.994, 5.895, 22.403], [4.184, 9.396, 22.347], [2.425, 8.177, 14.827], [6.513, 2.672, 17.093], [8.138, 0.646, 21.971], [3.204, 6.088, 13.504], [4.184, 5.893, 22.343], [8.143, 7.645, 21.974], [1.426, 7.645, 20.584], [2.889, 4.143, 21.974], [6.99, 2.397, 22.401], [6.674, 7.644, 20.586], [5.553, 2.397, 20.873], [6.992, 9.394, 22.4], [9.301, 0.621, 18.358], [6.436, 0.778, 16.62], [5.554, 9.394, 20.874], [8.148, 2.257, 18.197], [5.345, 9.141, 18.662], [0.304, 2.396, 20.87], [0.189, 1.589, 14.464], [8.141, 4.146, 21.973], [1.418, 0.645, 20.583], [1.393, 9.172, 16.341], [0.306, 5.896, 20.874], [5.405, 2.695, 18.708], [6.39, 5.931, 16.656], [4.148, 7.651, 20.392], [4.18, 2.395, 22.342], [4.28, 4.042, 14.524], [7.004, 5.953, 13.236], [1.444, 8.652, 11.962], [1.101, 3.042, 13.688], [7.126, 1.383, 14.389], [1.308, 2.208, 16.586], [4.893, 9.7, 15.232], [3.306, 5.153, 11.693], [10.332, 7.836, 16.603], [0.004, 9.376, 18.768], [2.222, 3.422, 12.233], [9.147, 7.848, 14.922], [7.629, 4.602, 17.503], [7.602, 7.9, 13.439], [6.88, 8.102, 10.945], [5.898, 4.12, 10.768], [8.464, 1.968, 12.48], [2.35, 0.487, 16.068]]}, "run_times": ["melt and quench of 2 cells with the learned potential PET-MAD, 64 runs (162 atoms): 2,001 to 4,975 s each on 4 vCPUs (AMD EPYC, Intel Xeon).", "r²SCAN relaxation, 128 runs (162 atoms): 108 to 693 s each on 16 vCPUs (AMD EPYC, Intel Xeon).", "HSE06 single point, 4 runs (162 atoms): 415 to 692 s each on 16 vCPUs (AMD EPYC)."]}